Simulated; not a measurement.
{"formula": "AlP", "space_group": "P6_3mc", "property": "infrared spectrum", "method": {"name": "r²SCAN, from the harmonic vibrations at Γ and the Born charges", "program": "dft", "known_error": "In our tests of r²SCAN on 200 measured infrared and Raman lines of 41 crystals, half of the frequencies were within 1.6% and nine in ten within 7%, soft ones worst, but no intensity was compared with a measurement."}, "notes": ["By symmetry, the optical modes are 2E2, seen in Raman spectra alone; A1 + E1, seen in both Raman and infrared spectra; and 2B1, seen in neither.", "Only a few kinds of bond are examined in naming a mode's motion, so it may also stretch others.", "The lines are at their harmonic, transverse frequencies. Stability away from Γ wasn't calculated. Intensities are areas, averaged over directions and for a mole of the formula as it's written. A relative one has the largest as 100, and is null where symmetry forbids the line. Brackets give the direction of the field that is absorbed. Only the main shares of the kinetic energy are given.", "The remaining notes are on the crystal's structure and ground state.", "The gap in r²SCAN is typically 20 to 30% too narrow, by our tests."], "structure": {"cell": {"a": 3.868, "c": 6.35}, "sites": [["Al", "2b", "1/3", "2/3", 0], ["P", "2b", "1/3", "2/3", 0.3748]], "relaxed_in": "r²SCAN", "starting_structure": "a calculated one from the Alexandria database"}, "values": {"infrared_active_lines": 2, "strongest_line_cm-1": 438, "its_intensity_km_per_mol": 652, "total_intensity_km_per_mol": 1025, "highest_polar_longitudinal_frequency_cm-1": 498, "lines": [{"frequency_cm-1": 112, "symmetry": "E2", "relative_intensity": null, "raman_active": true, "kinetic_energy": "P 53%, Al 47%"}, {"frequency_cm-1": 347, "symmetry": "B1", "relative_intensity": null, "raman_active": false, "kinetic_energy": "P 68%, Al 32%"}, {"frequency_cm-1": 400, "symmetry": "B1", "relative_intensity": null, "raman_active": false, "kinetic_energy": "Al 68%, P 32%"}, {"frequency_cm-1": 421, "symmetry": "E2", "relative_intensity": null, "raman_active": true, "kinetic_energy": "Al 53%, P 47%", "motion": "stretches Al–P"}, {"frequency_cm-1": 433, "symmetry": "A1 (∥ c)", "relative_intensity": 57, "raman_active": true, "kinetic_energy": "Al 53%, P 47%", "motion": "stretches Al–P"}, {"frequency_cm-1": 438, "symmetry": "E1 (⊥ c)", "relative_intensity": 100, "raman_active": true, "kinetic_energy": "Al 53%, P 47%", "motion": "stretches Al–P"}]}, "measured": ["Measured on AlP (F-43m): zone-centre LO phonon 62 meV (listed as maximum phonon energy).", "Measured on AlP (zincblende, F-43m): zone-centre LO phonon 62.1 meV.", "Measured on AlP (cubic, F-43m): zone-centre LO phonon 15 THz."], "ground_state": {"method": "r²SCAN", "program": "dft", "energy_above_hull_meV_per_atom": 5, "magnetic_order": "none"}, "notes_on_the_results": {"notes": ["The Born charges, as means over directions and each element's atoms, are 2.25 for Al and −2.25 for P.", "The remaining notes are on the crystal's structure and ground state.", "The crystal lies 5 meV per atom above another structure of this formula, a measured one (COD 9008831) in space group F-43m."]}, "run_times": {"this_property": ["r²SCAN DFPT Γ-point phonons, permittivity and Born charges with their ground state (4 atoms, 245 k-points, 486-point k-mesh for the density and further k-points of its own for the field's response): 30 s on 4 vCPUs (AMD EPYC)."]}}